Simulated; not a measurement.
{"formula": "Ba2YAlSe5", "space_group": "P-1", "property": "doping limits", "method": {"name": "r²SCAN+rVV10 supercells of the charged native defects, at one k-point, corrected for their size, and set against HSE06's band edges", "program": "VASP 6.6.1, with our DFT code for the band edges and the permittivity, and pydefect 0.10.1 for the correction", "known_error": "Where two crystals' limits differed by 0.75 eV or more, the one with the lower value had reached the higher measured carrier density in 26 of 26 p-type pairs, mostly against three oxides, and 36 of 47 n-type ones, and in wide gaps the limits can be too hopeful by 0.7 eV or more."}, "notes": ["A limit is the Fermi level at which the first of these native defects costs nothing, and says nothing of whether a dopant dissolves or is shallow.", "The remaining notes are on the crystal's structure and ground state.", "The gap in r²SCAN+rVV10 is typically 20 to 30% too narrow, by our tests."], "values": {"host_band_gap_eV": 2.53, "p_type_limit_above_valence_band_eV": -0.03, "n_type_limit_below_conduction_band_eV": -0.36, "growth_for_these_limits": "the best for each doping"}, "structure": {"cell": {"a": 7.293, "b": 8.683, "c": 9.424, "alpha": 103.57, "beta": 102.9, "gamma": 107.46}, "sites": [["Ba", "2i", 0.1308, 0.4759, 0.2893], ["Ba", "2i", 0.1627, 0.991, 0.2951], ["Y", "2i", 0.4977, 0.2295, 0.998], ["Al", "2i", 0.3044, 0.3717, 0.6899], ["Se", "2i", 0.008, 0.7582, 0.5057], ["Se", "2i", 0.2037, 0.9108, 0.9453], ["Se", "2i", 0.2117, 0.4076, 0.9252], ["Se", "2i", 0.4815, 0.6499, 0.6876], ["Se", "2i", 0.488, 0.1866, 0.6852]], "relaxed_in": "r²SCAN+rVV10", "starting_structure": "a guess, made by putting other elements into another crystal's structure, and relaxing or resizing it with learned potentials"}, "ground_state": {"method": "r²SCAN+rVV10", "program": "our DFT code", "energy_above_hull_meV_per_atom": 0, "magnetic_order": "none"}, "notes_on_the_results": {"notes": ["The limits are from vacancies of Ba, Y, Al and Se; interstitial Ba, Y, Al and Se; the antisites Se on Ba, Se on Y, Se on Al, Ba on Se, Y on Se, Y on Ba, Al on Se, Al on Ba and Ba on Y. Of the sites of Se, only three were calculated. Net charges are in brackets, with any spin. With its electrons paired, each is taken at its usual charges, or, if it has none, at growing charges of both signs, up to one that is too great for it, and beyond 4 only as far as its ions' full charges lead. Unpaired electrons are tried where one of those states has a level for them. A listed state needn't be the defect's stable one anywhere in the gap, and at a high charge may include carriers that the host traps beside it. The supercell has 54 atoms, and its images lie 10.6 Å apart. There, at one mean-value k-point, away from Γ, VASP relaxed 173 defect structures with PBEsol, and then, with r²SCAN+rVV10, each defect's best at each charge that it held. A relaxation stops, often at its first step in the second functional, once it is predicted to gain under 4 meV more in the first or 8 meV in the second, and that gain is counted. One that runs out of steps may have up to 50 meV left. The size correction (after Kumagai and Oba) uses a static permittivity of 11.5 to 12.5 by axis.", "Aligned by the mean electrostatic potential, HSE06's valence-band top lies 0.30 eV below r²SCAN+rVV10's, and its conduction-band bottom 0.17 eV above r²SCAN+rVV10's, whose gap is 2.06 eV with the supercell's settings. The chemical potentials are bounded by the crystal's competing phases, calculated in our DFT code with r²SCAN+rVV10 at 0 K. Any lower form of its own formula is ignored.", "p-type limit: −0.03 eV, counted from the valence-band top into the gap, and so inside the band. Only with the Fermi level there would Y on Ba (+) cost nothing. In a gap this wide, the error in that edge leaves it open whether p-type doping is hindered. This is in the growth that favours p-type doping most, with chemical potentials, counted from the elements at 0 K, of −4.65 eV for Ba, −5.54 eV for Y, −2.85 eV for Al and −0.14 eV for Se, in equilibrium with solid Ba₅Al₂Se₈ (structure by analogy), solid BaSe from the Materials Project and solid BaSe₃ from the Materials Project. The limit depends on how stable solid Ba₅Al₂Se₈ really is, for which only a predicted structure was used.", "In that growth, with the Fermi level at the valence-band top, the formation energies, in the order in which the donors would pin it, are 0.03 eV for Y on Ba (+), 0.35 eV for interstitial Al (3+), 0.49 eV for interstitial Y (3+), 0.52 eV for the Se vacancy (2+), 0.81 eV for Se on Al (2+, spin 1/2), 2.08 eV for Al on Se (5+), 0.50 eV for Se on Y (+), 2.13 eV for Ba on Se (4+), 3.13 eV for Y on Se (5+), 1.35 eV for Se on Ba (2+), 2.85 eV for Al on Se (4+, spin 1/2), 0.76 eV for Se on Al (+), 1.61 eV for interstitial Ba (2+), 2.77 eV for Ba on Se (3+, spin 1/2), 3.70 eV for Y on Se (4+, spin 1/2), 0.95 eV for Al on Ba (+), 1.91 eV for interstitial Al (2+, spin 1/2), 2.89 eV for Al on Se (3+), 2.27 eV for interstitial Y (2+, spin 1/2), 3.73 eV for Y on Se (3+), 1.41 eV for Se on Ba (+, spin 1/2), 3.60 eV for Ba on Se (2+), 1.80 eV for the Se vacancy (+, spin 1/2), 4.12 eV for Al on Se (2+, spin 1/2), 5.23 eV for Y on Se (2+, spin 1/2), 5.79 eV for Al on Se (+), 5.94 eV for Ba on Se (+, spin 1/2) and 7.23 eV for Y on Se (+, spin 1). Where a defect costs more at a greater charge, by these energies it never takes that charge with the Fermi level in the gap. Y on Ba (+) has 8 Se at 2.92 to 3.89 Å and 2 Al at 3.64 to 3.82 Å, where Ba had 8 Se at 3.22 to 3.69 Å and 2 Al at 3.81 to 3.87 Å.", "n-type limit: −0.36 eV, counted from the conduction-band bottom into the gap, and so inside the band. Only with the Fermi level there would the Ba vacancy (2−) cost nothing. In a gap this wide, the error in that edge leaves it open whether n-type doping is hindered. This is in the growth that favours n-type doping most, with chemical potentials, counted from the elements at 0 K, of −2.75 eV for Ba, −2.68 eV for Y, 0.00 eV for Al and −2.04 eV for Se, in equilibrium with elemental Al, solid BaY₂Se₄ from the Materials Project and solid BaSe from the Materials Project.", "In that growth, with the Fermi level at the conduction-band bottom, the formation energies, in the order in which the acceptors would pin it, are 0.72 eV for the Ba vacancy (2−), 1.10 eV for the Y vacancy (3−), 0.39 eV for Ba on Y (−), 1.38 eV for the Al vacancy (3−), 3.59 eV for Se on Ba (4−), 2.04 eV for the Al vacancy (2−, spin 1/2), 2.32 eV for the Y vacancy (2−, spin 1/2), 3.64 eV for Al on Se (3−), 3.66 eV for Se on Y (3−), 3.83 eV for Se on Ba (3−, spin 1/2), 2.88 eV for interstitial Se (2−), 2.90 eV for Se on Ba (2−), 3.01 eV for Al on Se (2−, spin 1/2), 1.84 eV for the Se vacancy (−, spin 1/2), 4.37 eV for Se on Y (2−, spin 1/2), 7.54 eV for Y on Se (3−), 2.65 eV for the Ba vacancy (−, spin 1/2), 3.06 eV for Al on Se (−), 6.41 eV for Ba on Se (2−), 3.33 eV for interstitial Se (−, spin 1/2), 4.62 eV for Se on Ba (−, spin 1/2), 4.99 eV for Se on Y (−), 5.51 eV for Ba on Se (−, spin 1/2) and 5.60 eV for Y on Se (−). Where a defect costs more at a greater charge, by these energies it never takes that charge with the Fermi level in the gap. Around the Ba vacancy (2−), its 8 nearest Se (at first 3.22 to 3.69 Å away) move by up to 0.2 Å outwards, and its 2 nearest Al (at first 3.81 to 3.87 Å away) move by under 0.05 Å on average.", "HSE06 often falls short in a gap this wide. DD-RSH-CAM, a hybrid whose exact exchange follows the crystal's screening in r²SCAN, puts the band edges 3.0 eV apart, by our DFT code and without spin–orbit coupling. With its edges in place of HSE06's, the same defects would give a p-type limit of 0.23 eV and an n-type limit of −0.11 eV. In our tests on four oxides and nitrides, published n-type limits lay within about 0.2 eV of DD-RSH-CAM's, and three p-type ones between the two hybrids'.", "Se on Ba (4+), Se on Ba (3+), Se on Y (3+), Se on Y (2+) and Se on Al (3+) are left out, since each doesn't hold that charge here, and takes electrons from the valence band or from distant atoms. The Se vacancy (2−), Se on Y (5−), Se on Y (4−), Ba on Se (4−), Ba on Se (3−) and Y on Se (2−) are left out, since each doesn't hold that charge here, and gives electrons to the conduction band or to distant atoms. Whether a defect holds a charge was tested only in PBEsol or r²SCAN, so a state that is left out might be held with the Fermi level between r²SCAN's band edge and HSE06's. Both limits lie beyond r²SCAN's own band edges, so such a state could pin the Fermi level sooner. A hole or an electron in a wide orbital that is made of a band's own states is taken to move with that band's edge from r²SCAN to HSE06. The formation energies above include that change, which is 0.34 eV for Ba on Se (2−), 0.17 eV for Ba on Se (−, spin 1/2) and 0.34 eV for Y on Se (3−)."]}, "run_times": {"this_property": ["Our DFT code, r²SCAN single point (18 atoms, 24 k-points): 19 s on 4 vCPUs (AMD EPYC).", "Our DFT code, r²SCAN single point (18 atoms, 80 k-points): 17 s on 16 vCPUs (AMD EPYC).", "Our DFT code, r²SCAN single point with band energies, 3 runs (18 atoms, 24 k-points): from 10 s (bands at 14 k-points) to 22 s (bands at 93 k-points) on 16 vCPUs (AMD EPYC), summing to 44 s.", "Our DFT code, HSE06 single point with band energies (18 atoms, 24 k-points, bands at 1 k-point): 3.9 min on 32 vCPUs (Intel Xeon).", "Our DFT code, r²SCAN single point with band energies (18 atoms, 36 k-points, bands at 4 k-points): 8 s on 16 vCPUs (AMD EPYC).", "Our DFT code, r²SCAN DFPT Γ-point phonons, permittivity and Born charges with their ground state (18 atoms, 36 k-points, further k-points of its own for the field's response): 94 s on 16 vCPUs (AMD EPYC).", "pydefect, finite-size charge corrections, 226 runs: 1 to 3 s each on 4 vCPUs, summing to 7.9 min.", "Our DFT code, r²SCAN DFPT permittivity and Born charges with their ground state (18 atoms, 36 k-points, further k-points of its own for the field's response): 41 s on 16 vCPUs (AMD EPYC).", "Our DFT code, RPA@r²SCAN dielectric matrix at one q-point with its ground state (18 atoms, 2 k-points, 2,190 empty bands, 100 eV screening cutoff): 52 s on 16 vCPUs (AMD EPYC).", "Our DFT code, DD-RSH-CAM single point (18 atoms, 24 k-points): 6.2 min on 32 vCPUs (Intel Xeon).", "Our DFT code, DD-RSH-CAM's screened stand-in single point with band energies (18 atoms, 24 k-points, bands at 1 k-point): 4.8 min on 32 vCPUs (Intel Xeon).", "Its runs, timed or not, include those on the perfect crystal, and any on an element, but not those behind its hull of competing phases."]}}